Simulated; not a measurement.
{"material": "amorphous SiO₂/largely crystalline HfO₂ with an oxide layer of 75% Al and 25% Sr", "family": "dipole layers between amorphous silica and largely crystalline hafnia", "design": {"dopant": "Al", "codopant": "Sr", "share": 25}, "added_cations_1e14_per_cm2": {"Al": 5.44, "Sr": 1.81}, "method": "Learned potentials made this structure. NEP89 quenched the two films, and PET-MAD relaxed them, and then, with every mass set to 25 u, melted the middle of the stack at 5000 K, held it at 3200 K for 4.5 ps, cooled it to 1400 K in 9 ps and then to 100 K, and relaxed it. r²SCAN at 500 eV (PAW, Γ point, dipole correction) then relaxed it for up to 12 steps, towards 0.12 eV/Å. Atoms tagged 0 stayed where the potentials put them, and those tagged 2 moved as one body. The undoped stacks' and crystalline oxides' values were calculated beforehand in the DFT code, with the same PAW files. A threshold shift is the vacuum step of a blank, which is the same stack with a layer of HfO₂, less this stack's.", "check_against_measurements": "This method missed its check: for six elements, differences between mean shifts were 0.32 V off, where 0.25 was allowed and predicting no change gives 0.44. That supports a large change's direction, and not its size. The other quantities are unchecked. Measured with Al alone, in other stacks: +40 mV for each 10¹⁴/cm² (Suarez-Segovia et al., IEEE Electron Device Letters), and +0.12 V for 0.56 nm of its oxide (Zheng et al., IEEE Transactions on Electron Devices, 2022). Measured with Sr alone, in other stacks: the most negative of five caps of unknown dose (Kirsch et al., Applied Physics Letters, 2008), whose shifts were 0.25 to 0.6 V in size (Sivasubramani et al., VLSI Symposium 2007).", "limits": "There is no silicon channel, gate metal or fixed charge, and the layer was put at the interface by hand. The potentials have no explicit long-range electrostatics. PET-MAD's energies favour large dipoles more than r²SCAN's do, so it probably exaggerates differences between layers. The slab's free faces can set its gap. The melt's height is fixed by an assumed volume for each oxide, which the added thickness mostly repeats.", "note": "This is one small glass. Its step scatters from glass to glass by 0.6 to 1.2 V, depending on the layer, so only the mean of many is a prediction. A state's shares are as the DFT code divides it among the atoms, and another division would give other shares.", "zero_of_the_shifts": "The blank only adds HfO₂ to HfO₂, which should shift nothing, yet its vacuum step lies 0.26 ± 0.05 V from that of the stack with no layer, for an unknown cause. So the zero of these shifts is unsure by about that much, and those from the blank were mostly more negative than the measured ones. This layer's mean shift is negative from the blank and positive from the stack with no layer, so the calculation doesn't show which way it moves a threshold.", "threshold_shift_of_all_cells_V": {"mean": -0.218, "standard_error": 0.081, "cells": 128, "mean_from_the_stack_with_no_layer": 0.046}, "r2SCAN": {"vacuum_step_hafnia_less_silica_eV": -2.061, "slab_gap_eV": 4.039, "highest_filled_state_shares": {"O": 0.94, "Si": 0.01, "Hf": 0.0, "Sr": 0.0, "Al": 0.05}, "lowest_empty_state_shares": {"O": 0.39, "Si": 0.0, "Hf": 0.61, "Sr": 0.0, "Al": 0.0}, "threshold_shift_V": 0.371, "largest_force_left_eV_per_angstrom": 0.104, "dopants": {"Al": {"effective_coordination_number": 3.83, "oxygen_bond_angstrom": 1.769, "share_of_its_oxygens_on_Si": 0.47, "share_of_its_oxygens_on_Hf": 0.47}, "Sr": {"effective_coordination_number": 6.26, "oxygen_bond_angstrom": 2.613, "share_of_its_oxygens_on_Si": 0.23, "share_of_its_oxygens_on_Hf": 0.85}}, "Si_O_Si_bridges": 41, "oxygens_on_one_Si": 14, "O_O_bonds": 0}, "structure_from_the_learned_potentials": {"cell_angstrom": [10.5, 10.5, 29.0], "elements": "O O O O O O O O O Si O O Si Si O Si Si Si O O O O O O O Si O O O O O Si O O O O O O O O O O Si Si Si O Si O O O Si O O O Si Si O O Si Si Si O Si O Si Si O O Si O Si Si O Hf O O O O O O O Hf Hf O O O Hf Hf O Hf O O O Hf Hf O Hf O O O Hf O O O O O O Hf O O O O Hf O O Hf O Hf Hf O O O O Hf O Hf O O O O O Hf O Hf Hf O Hf Hf O Hf O Hf O O Sr O O O Al O O O O Al Al O Al O Al O Sr Al O", "tags": "1001000100101011101011011101100011011110001100100000001011101111101100002221211212211121211222111111121212112122211111221221121112222212212221221111111111111111111", "positions_angstrom": [[2.633, 2.13, 10.747], [7.977, 2.748, 7.058], [0.426, 9.484, 7.641], [3.732, 8.037, 12.882], [2.584, 2.646, 5.931], [4.185, 0.449, 6.392], [9.515, 9.741, 5.454], [1.636, 5.777, 10.117], [2.039, 4.202, 7.957], [7.746, 1.691, 8.254], [0.682, 8.773, 16.038], [6.371, 1.012, 7.797], [3.371, 1.776, 9.341], [0.568, 9.525, 6.014], [5.522, 7.29, 14.509], [5.093, 4.404, 9.516], [1.279, 6.472, 11.566], [9.56, 9.828, 8.428], [6.588, 9.54, 10.464], [1.297, 8.131, 5.517], [8.379, 6.323, 10.225], [4.451, 0.658, 9.833], [8.597, 4.931, 5.817], [8.202, 8.139, 12.063], [7.592, 2.134, 9.828], [2.824, 1.545, 12.299], [0.085, 3.268, 6.429], [4.26, 9.712, 14.79], [5.254, 4.374, 11.122], [8.351, 9.051, 7.673], [9.152, 0.88, 8.258], [5.559, 10.349, 7.05], [8.294, 0.387, 11.816], [10.196, 6.406, 11.994], [2.138, 6.81, 7.692], [9.623, 2.66, 11.566], [9.331, 9.378, 9.98], [7.191, 2.594, 12.485], [1.503, 1.936, 13.096], [9.245, 4.48, 8.401], [2.243, 1.184, 8.083], [7.773, 6.522, 7.768], [8.614, 6.549, 11.787], [3.011, 8.865, 11.716], [9.147, 3.828, 6.892], [1.614, 5.299, 5.634], [5.913, 5.804, 15.038], [8.038, 7.598, 5.431], [1.598, 0.23, 5.681], [6.657, 4.666, 9.028], [1.607, 3.85, 6.439], [4.051, 5.562, 8.951], [10.165, 6.702, 6.797], [6.602, 9.758, 5.91], [8.223, 1.954, 11.307], [1.216, 6.734, 6.357], [2.848, 10.411, 12.121], [3.032, 7.467, 15.333], [5.097, 9.683, 9.82], [2.69, 1.112, 6.514], [4.156, 8.164, 14.396], [1.636, 8.07, 11.411], [8.093, 9.44, 11.063], [4.035, 8.684, 10.479], [1.622, 7.484, 16.062], [8.066, 5.465, 8.948], [4.371, 3.025, 8.932], [3.981, 5.389, 19.238], [8.619, 6.443, 6.395], [5.19, 9.317, 8.282], [2.451, 5.576, 8.705], [8.099, 9.102, 6.061], [5.51, 3.902, 21.752], [4.041, 7.403, 23.139], [2.745, 2.156, 23.514], [4.678, 7.763, 18.769], [5.187, 9.152, 23.564], [1.494, 5.716, 19.867], [3.924, 2.448, 19.068], [8.04, 3.904, 21.562], [1.483, 3.987, 17.825], [6.627, 5.652, 22.042], [1.376, 2.155, 22.039], [1.597, 2.14, 19.983], [6.897, 5.702, 19.99], [6.955, 0.873, 17.618], [1.378, 9.154, 22.037], [0.255, 5.563, 17.893], [10.439, 2.152, 23.566], [2.833, 0.586, 19.377], [7.217, 7.208, 17.928], [2.746, 9.157, 23.511], [2.744, 5.658, 23.513], [4.041, 0.402, 23.142], [8.146, 3.822, 19.47], [4.589, 0.087, 18.498], [2.576, 3.874, 19.441], [9.39, 10.42, 17.497], [9.461, 4.323, 16.917], [4.855, 2.159, 16.088], [5.606, 0.218, 15.765], [2.791, 7.404, 21.554], [1.918, 9.093, 19.777], [5.186, 5.652, 23.564], [2.735, 3.984, 14.999], [7.995, 5.655, 23.518], [6.791, 2.124, 19.909], [5.641, 2.251, 18.084], [0.26, 3.905, 21.752], [9.499, 9.214, 19.694], [0.262, 7.405, 21.751], [10.439, 9.154, 23.564], [9.292, 7.404, 23.144], [7.115, 0.228, 14.569], [9.264, 2.23, 19.082], [5.726, 5.916, 18.278], [0.846, 6.093, 15.674], [0.368, 9.245, 18.098], [4.04, 3.902, 23.142], [8.041, 0.404, 21.56], [9.801, 7.432, 17.862], [7.997, 2.156, 23.519], [8.042, 7.403, 21.56], [8.765, 4.364, 15.092], [6.647, 3.995, 18.079], [6.628, 2.154, 22.044], [6.1, 9.111, 16.749], [7.32, 3.1, 15.14], [6.896, 9.244, 19.749], [2.79, 0.404, 21.556], [5.513, 0.404, 21.752], [9.293, 0.403, 23.143], [0.262, 0.404, 21.748], [1.376, 5.656, 22.038], [2.912, 7.217, 19.475], [5.187, 2.153, 23.569], [6.629, 9.154, 22.042], [8.284, 0.439, 19.208], [5.515, 7.403, 21.751], [9.291, 3.903, 23.146], [7.996, 9.156, 23.517], [8.434, 7.388, 19.456], [2.788, 3.904, 21.558], [10.438, 5.654, 23.567], [8.248, 8.428, 15.877], [5.162, 5.516, 16.42], [9.387, 5.452, 19.41], [5.444, 4.558, 13.999], [5.68, 9.178, 18.439], [7.73, 5.42, 12.574], [9.466, 1.984, 14.376], [2.014, 5.78, 12.81], [4.078, 2.114, 13.197], [4.187, 3.172, 14.626], [1.566, 5.019, 14.305], [7.543, 5.952, 15.235], [7.759, 1.76, 14.098], [1.645, 0.339, 17.854], [6.348, 4.264, 12.433], [1.875, 7.226, 17.704], [0.171, 2.017, 16.858], [10.479, 2.653, 13.093], [10.486, 4.246, 13.948]]}, "structure_after_r2SCAN": {"cell_angstrom": [10.5, 10.5, 29.0], "elements": "O O O O O O O O O Si O O Si Si O Si Si Si O O O O O O O Si O O O O O Si O O O O O O O O O O Si Si Si O Si O O O Si O O O Si Si O O Si Si Si O Si O Si Si O O Si O Si Si O Hf O O O O O O O Hf Hf O O O Hf Hf O Hf O O O Hf Hf O Hf O O O Hf O O O O O O Hf O O O O Hf O O Hf O Hf Hf O O O O Hf O Hf O O O O O Hf O Hf Hf O Hf Hf O Hf O Hf O O Sr O O O Al O O O O Al Al O Al O Al O Sr Al O", "tags": "1001000100101011101011011101100011011110001100100000001011101111101100002221211212211121211222111111121212112122211111221221121112222212212221221111111111111111111", "positions_angstrom": [[2.608, 2.179, 10.701], [7.977, 2.748, 7.058], [0.426, 9.484, 7.641], [3.571, 8.071, 12.829], [2.584, 2.646, 5.931], [4.185, 0.449, 6.392], [9.515, 9.741, 5.454], [1.609, 5.765, 10.096], [2.039, 4.202, 7.957], [7.746, 1.691, 8.254], [0.434, 8.882, 15.908], [6.371, 1.012, 7.797], [3.369, 1.792, 9.32], [0.568, 9.525, 6.014], [5.365, 7.399, 14.443], [5.095, 4.405, 9.497], [1.248, 6.508, 11.511], [9.56, 9.828, 8.428], [6.553, 9.53, 10.481], [1.297, 8.131, 5.517], [8.304, 6.307, 10.252], [4.442, 0.673, 9.831], [8.597, 4.931, 5.817], [8.163, 8.135, 12.074], [7.558, 2.14, 9.809], [2.767, 1.581, 12.244], [0.085, 3.268, 6.429], [4.16, 9.865, 14.598], [5.247, 4.394, 11.102], [8.351, 9.051, 7.673], [9.152, 0.88, 8.258], [5.559, 10.349, 7.05], [8.277, 0.392, 11.796], [10.17, 6.428, 11.959], [2.138, 6.81, 7.692], [9.587, 2.682, 11.508], [9.303, 9.362, 9.977], [7.148, 2.596, 12.423], [1.449, 1.969, 13.048], [9.245, 4.48, 8.401], [2.243, 1.184, 8.083], [7.773, 6.522, 7.768], [8.591, 6.551, 11.795], [2.917, 8.908, 11.635], [9.147, 3.828, 6.892], [1.614, 5.299, 5.634], [5.728, 5.901, 14.956], [8.038, 7.598, 5.431], [1.598, 0.23, 5.681], [6.657, 4.666, 9.028], [1.607, 3.85, 6.439], [4.051, 5.562, 8.951], [10.165, 6.702, 6.797], [6.602, 9.758, 5.91], [8.198, 1.956, 11.272], [1.216, 6.734, 6.357], [2.756, 10.452, 12.036], [2.881, 7.694, 15.328], [5.073, 9.692, 9.815], [2.69, 1.112, 6.514], [4.006, 8.297, 14.327], [1.55, 8.109, 11.299], [8.067, 9.438, 11.057], [3.988, 8.702, 10.445], [1.419, 7.626, 15.944], [8.066, 5.465, 8.948], [4.381, 3.026, 8.912], [3.697, 5.497, 19.12], [8.619, 6.443, 6.395], [5.19, 9.317, 8.282], [2.451, 5.576, 8.705], [8.099, 9.102, 6.061], [5.24, 4.005, 21.624], [3.771, 7.506, 23.011], [2.475, 2.258, 23.386], [4.398, 7.867, 18.647], [4.917, 9.255, 23.436], [1.213, 5.826, 19.74], [3.614, 2.553, 18.893], [7.77, 4.007, 21.434], [1.213, 4.101, 17.69], [6.357, 5.755, 21.914], [1.106, 2.258, 21.911], [1.314, 2.247, 19.859], [6.626, 5.806, 19.866], [6.689, 0.95, 17.501], [1.108, 9.257, 21.909], [-0.012, 5.679, 17.741], [10.168, 2.255, 23.438], [2.555, 0.694, 19.254], [6.918, 7.323, 17.808], [2.476, 9.26, 23.383], [2.474, 5.761, 23.385], [3.77, 0.505, 23.014], [7.868, 3.926, 19.345], [4.339, 0.198, 18.455], [2.291, 3.982, 19.307], [9.135, 10.536, 17.382], [9.253, 4.469, 16.704], [4.698, 2.271, 15.985], [5.477, 0.357, 15.625], [2.52, 7.507, 21.426], [1.626, 9.198, 19.666], [4.915, 5.754, 23.436], [2.621, 4.072, 14.932], [7.725, 5.758, 23.39], [6.52, 2.22, 19.794], [5.371, 2.331, 17.999], [-0.01, 4.008, 21.624], [9.227, 9.31, 19.568], [-0.009, 7.508, 21.623], [10.169, 9.257, 23.436], [9.021, 7.507, 23.016], [7.052, 0.262, 14.508], [8.979, 2.34, 18.942], [5.441, 6.012, 18.167], [0.706, 6.215, 15.528], [0.106, 9.346, 17.974], [3.769, 4.004, 23.014], [7.771, 0.507, 21.432], [9.516, 7.54, 17.722], [7.727, 2.259, 23.391], [7.772, 7.506, 21.432], [8.595, 4.486, 14.861], [6.369, 4.086, 17.97], [6.358, 2.257, 21.916], [5.818, 9.228, 16.624], [7.214, 3.16, 14.989], [6.624, 9.339, 19.623], [2.52, 0.507, 21.428], [5.242, 0.507, 21.624], [9.023, 0.505, 23.015], [-0.008, 0.507, 21.62], [1.106, 5.758, 21.91], [2.639, 7.323, 19.352], [4.917, 2.256, 23.441], [6.358, 9.256, 21.914], [8.02, 0.535, 19.076], [5.244, 7.506, 21.623], [9.02, 4.006, 23.018], [7.726, 9.259, 23.389], [8.152, 7.486, 19.315], [2.518, 4.007, 21.43], [10.168, 5.757, 23.439], [7.986, 8.505, 15.74], [4.921, 5.613, 16.302], [9.107, 5.542, 19.248], [5.325, 4.64, 13.916], [5.403, 9.278, 18.313], [7.766, 5.383, 12.638], [9.401, 2.022, 14.293], [1.983, 5.849, 12.768], [4.02, 2.162, 13.138], [4.059, 3.263, 14.535], [1.454, 5.099, 14.237], [7.346, 6.04, 15.177], [7.708, 1.782, 14.028], [1.39, 0.432, 17.723], [6.312, 4.258, 12.421], [1.597, 7.362, 17.596], [-0.073, 2.122, 16.725], [10.435, 2.697, 13.035], [10.406, 4.3, 13.851]]}, "run_times": ["melt and quench of 2 cells with the learned potential PET-MAD, 64 runs (163 atoms): 3,071 to 5,896 s each on 4 vCPUs (AMD EPYC, Intel Xeon).", "r²SCAN relaxation, 128 runs (163 atoms): 116 to 960 s each on 16 vCPUs (AMD EPYC, Intel Xeon).", "HSE06 single point, 4 runs (163 atoms): 497 to 855 s each on 16 vCPUs (AMD EPYC, Intel Xeon)."]}